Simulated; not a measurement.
{"formula": "SrWO4", "space_group": "P4/nbm", "property": "band gap under pressure", "method": {"name": "r²SCAN, from cells of slightly less and more volume with the shape and atoms relaxed, at 0 K", "program": "dft", "known_error": "In our tests of r²SCAN on nine mostly stiff crystals without moments, the gap's dE/d ln V was on average 1.0 eV from the measured one and its dE/dP 7 meV per GPa, though a soft crystal's error per GPa can be many times that."}, "notes": ["The slopes leave out spin–orbit coupling, which can change them.", "The remaining notes are on the crystal's structure and ground state.", "In a wide-gap oxide of Ti, V, Nb, Ta, Mo or W, the gap in r²SCAN is typically 0 to 15% below the measured edge of absorption, by our tests."], "structure": {"origin_choice": 2, "cell": {"a": 5.864, "c": 5.079}, "sites": [["Sr", "2a", 0.25, 0.25, 0], ["W", "2d", 0.75, 0.25, 0.5], ["O", "8m", 0.0825, 0.9175, 0.2777]], "relaxed_in": "r²SCAN", "starting_structure": "a guess, made by putting other elements into another crystal's structure, and relaxing or resizing it with learned potentials"}, "values": {"gap_slope_with_pressure_meV_per_GPa": -19.2, "gap_slope_with_log_volume_eV": 1.32, "least_direct_gap_slope_with_log_volume_eV": 1.32, "hydrostatic_bulk_modulus_GPa": 68.6}, "measured": ["Measured on SrWO4 (I41/a): bulk modulus 64 GPa.", "Measured on SrWO4 (scheelite, I41/a): pressure slope of the gap 3.7 meV/GPa (direct gap)."], "ground_state": {"method": "r²SCAN", "program": "dft", "energy_above_hull_meV_per_atom": 46, "band_gap_eV": 4.29, "band_gap_with_spin_orbit_eV": 4.26, "magnetic_order": "none"}, "notes_on_the_results": {"notes": ["With 2% less and more volume (steps of 0.02 in ln V), and the shape and atoms relaxed, the pressure changes by +1.44 and −1.31 GPa, which is a bulk modulus of 68.6 GPa. Each 1% of volume changes a by 0.46% and c by 0.07%.", "The r²SCAN gap changes by −26 meV when squeezed and by +27 meV when stretched, so dE/d ln V is 1.32 eV and dE/dP is −19.2 meV per GPa.", "The gap stays direct, so the least direct gap has nearly the same slope.", "The remaining notes are on the crystal's structure and ground state.", "The crystal's relaxation began in space group P2/c with 12 atoms in the primitive cell, and ended within 0.03 Å of the higher symmetry of space group P4/nbm.", "The crystal lies 46 meV per atom above another structure of this formula, one from the Materials Project in space group I4_1/a."]}, "run_times": {"this_property": ["r²SCAN relaxation in a fixed cell, 5 runs (12 atoms, 250 k-points): from 7 s (1 step) to 9 s (4 steps) on 16 vCPUs (AMD EPYC), summing to 38 s.", "r²SCAN single point with band energies, 3 runs (12 atoms, 48 k-points): from 8 s (bands at 27 k-points) to 9 s (bands at 34 k-points) on 4 vCPUs (AMD EPYC), summing to 26 s.", "Together these used 12 vCPU-minutes."]}}